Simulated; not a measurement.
{"formula": "Li16Ta2ON8", "space_group": "R-3", "property": "Seebeck coefficient against doping and temperature", "of": {"carriers": "electrons"}, "method": {"name": "Boltzmann equation at a constant relaxation time, on r²SCAN's bands with spin–orbit coupling", "program": "The DFT code and BoltzTraP2 26.3.1", "known_error": "In our only tests with gaps over 1 eV in r²SCAN, on three oxides and TiCoSb, whose gaps reach 2.2 eV, it fell short of all 14 measured coefficients, typically by a third. Our checks add no k-points between the lines that a note describes, so a value can occasionally be off by several times what they show, above all where many bands cross near an edge, as in a supercell."}, "notes": ["Each mass is that of one parabolic band with as many electrons and the same conductivity or Seebeck coefficient.", "The values without an axis are for grains of all orientations side by side.", "While one sign of carrier conducts, the coefficient depends on how the relaxation time changes with energy, and not on its length. The second set of values has scattering in proportion to the density of states, which in doped crystals missed measurements by more, nearly always falling short, and sometimes had the wrong sign.", "The highest power factor is sought among the dopings of 10¹⁷ to 10²¹ per cm³ that give the coefficient the carriers' own sign, and leave the Fermi level within 0.5 eV of the gap.", "Doping only moves the Fermi level in the static crystal's bands, which is crude at 10²¹ per cm³. Phonon drag and polarons are left out, and whether the crystal can be so doped or so heated isn't calculated.", "The remaining notes are on the crystal's structure and ground state.", "The gap in r²SCAN is typically 20 to 30% too narrow, by our tests."], "values": {"net_doping_per_cm3": [1e+18, 1e+19, 1e+20, 1e+21], "seebeck_coefficient_microvolt_per_K": {"300 K": [-567, -370, -182, -52], "600 K": [-655, -457, -262, -91], "900 K": [-700, -502, -306, -120]}, "seebeck_coefficient_with_scattering_by_density_of_states_microvolt_per_K": {"300 K": [-519, -322, -140, -20], "600 K": [-603, -405, -212, -50], "900 K": [-650, -452, -256, -78]}, "seebeck_coefficient_by_axis_microvolt_per_K": {"a": {"300 K": [-565, -368, -181, -48], "600 K": [-651, -453, -259, -86], "900 K": [-697, -498, -302, -116]}, "c": {"300 K": [-570, -373, -186, -58], "600 K": [-663, -465, -270, -101], "900 K": [-709, -511, -314, -126]}}, "conductivity_over_relaxation_time_1e18_per_ohm_m_s": {"300 K": [0.033, 0.33, 3.3, 28], "600 K": [0.031, 0.3, 3.0, 25], "900 K": [0.027, 0.27, 2.7, 23]}, "conductivity_over_relaxation_time_by_axis_1e18_per_ohm_m_s": {"a": {"300 K": [0.036, 0.35, 3.5, 29], "600 K": [0.032, 0.32, 3.1, 26], "900 K": [0.028, 0.28, 2.7, 22]}, "c": {"300 K": [0.029, 0.29, 2.9, 27], "600 K": [0.028, 0.28, 2.8, 25], "900 K": [0.026, 0.26, 2.5, 23]}}, "fermi_level_above_the_conduction_band_bottom_eV": {"300 K": [-0.11, -0.04, 0.03, 0.19], "600 K": [-0.27, -0.15, -0.02, 0.17], "900 K": [-0.45, -0.27, -0.09, 0.15]}, "conductivity_mass_in_electron_masses": {"300 K": [0.84, 0.85, 0.86, 1.0], "600 K": [0.92, 0.92, 0.94, 1.1], "900 K": [1.0, 1.0, 1.1, 1.2]}, "seebeck_mass_in_electron_masses": {"300 K": [1.8, 1.8, 1.8, 1.7], "600 K": [1.7, 1.7, 1.7, 1.6], "900 K": [1.7, 1.7, 1.6, 1.5]}, "highest_power_factor_over_relaxation_time_1e10_W_per_m_K2_s": {"300 K": 12, "600 K": 27, "900 K": 37}, "doping_at_that_power_factor_per_cm3": {"300 K": 2e+20, "600 K": 4e+20, "900 K": 5e+20}, "seebeck_coefficient_at_that_power_factor_microvolt_per_K": {"300 K": -136, "600 K": -157, "900 K": -173}, "gap_of_these_bands_eV": 3.94}, "structure": {"cell": {"a": 5.939, "c": 25.298}, "sites": [["Li", "6c", 0, 0, 0.0775], ["Li", "6c", 0, 0, 0.4174], ["Li", "18f", 0.0076, 0.3676, 0.3097], ["Li", "18f", 0.0239, 0.3898, 0.8085], ["Ta", "6c", 0, 0, 0.2494], ["O", "3a", 0, 0, 0], ["N", "6c", 0, 0, 0.3265], ["N", "18f", 0.0011, 0.3119, 0.2246]], "relaxed_in": "r²SCAN", "starting_structure": "a calculated one from the Materials Project"}, "ground_state": {"method": "r²SCAN", "program": "dft", "energy_above_hull_meV_per_atom": 0, "magnetic_order": "none"}, "notes_on_the_results": {"notes": ["The bands have a gap of 3.94 eV, against a gap of 3.95 eV without spin–orbit coupling.", "Within 0.3 eV of their bottom, the conduction bands have minima at the zone-boundary point k = (0, 0.5, 1) (3 valleys). Here k is in the reciprocal axes of the conventional cell. Valleys with a barrier of under 15 meV between them count as one. Where two bands cross, the interpolation can make the crossing look like a valley.", "The sums count the calculated bands' states within 1.2 eV of the band edges, with BoltzTraP2's limit on the Fermi function's argument (fd._FD_XMAX) set to 60. For the second set, our script finds the mean squared velocity at each energy in bins of 0.005 meV, on up to eight randomly shifted k-meshes.", "BoltzTraP2 interpolated the bands from 626 k-points that symmetry leaves distinct, and misses further points near the edges by about 1 meV. The crystal's lattice planes lie up to 8.4 Å apart, so each k-point near a band edge was put on a line of 16 across the zone, at right angles to those planes. As a check, the sums were repeated with lines of half as many, and with a Fourier series that is smoother from one line to the next, each time with other random shifts. That changes the given tables of Seebeck coefficients and conductivities by 1% or less, with a coefficient's size taken as at least 86 μV/K and at most 500."]}, "run_times": {"this_property": ["r²SCAN+SOC single point with band energies, 3 runs (27 atoms, 49 k-points): from 17 s (bands at 35 k-points) to 65 s (bands at 181 k-points) on 16 vCPUs (Intel Xeon), summing to 2.2 min.", "r²SCAN+SOC single point with band energies, 2 runs (27 atoms, 49 k-points, bands at 210 k-points): 3.2 to 3.6 min each on 16 vCPUs (Intel Xeon).", "BoltzTraP2, band interpolation and Boltzmann transport, 3 runs (27 atoms, 15 bands): from 17 s (626 irreducible k-points) to 25 s (390 irreducible k-points) on 4 vCPUs (AMD EPYC), summing to 60 s.", "BoltzTraP2, band interpolation and search for valleys (27 atoms, 15 bands, 212 irreducible k-points): 3 s on 4 vCPUs (AMD EPYC).", "Together these used 2.5 vCPU-hours."]}}